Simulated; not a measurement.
{"formula": "CaMoO3", "space_group": "P2_1/c", "property": "refractive index and optical absorption", "method": {"name": "r²SCAN+U by independent particles, moved to HSE06's gap, without excitons, local fields, phonons or spin–orbit coupling", "program": "dft", "known_error": "We have no test on magnets, and in our tests on 54 other crystals with direct gaps over 1.2 eV, it missed the refractive index measured below the gap by 3% on average."}, "notes": ["Those differ slightly, which adds to the error of any difference between the runs, and can by itself fail a check.", "In a magnet one shift for all transitions is crude, and those within an ion's own shell, which colour many such crystals, are missing.", "The onsets share the error of HSE06's gap. In our one test on a magnet of a 4d or 5d metal HSE06's gap was about 2 eV wider than the measured one, and in 44 magnetic insulators of 3d metals it missed by 0.7 eV on average.", "Coordinates of k are in the reciprocal axes of the conventional cell.", "The remaining notes are on the crystal's structure and ground state.", "The gap in r²SCAN+U may be too narrow, but a U on Mo or W can also open a gap in a crystal that is really a metal.", "r²SCAN+U can choose the wrong magnetic order, or give one to a crystal that really has none."], "caution": "Some of these results are doubtful; see the notes after them.", "values": {"refractive_index_at_long_wavelengths": 2.48, "electronic_permittivity": 6.19, "refractive_index_at_589_nm": 2.71, "refractive_index_at_589_nm_by_polarisation": {"nearly perpendicular to the bc plane": 3.07, "along b": 2.49, "at 6° from c": 2.58}, "birefringence_at_long_wavelengths": 0.359, "birefringence_at_589_nm": 0.577, "abbe_number": null, "onset_of_direct_absorption_at_1_per_μm_eV": 1.65, "onset_above_band_gap_eV": 0.27, "onset_of_direct_absorption_at_10_per_μm_eV": 1.94, "direct_absorption_at_589_nm_per_μm": 30, "efficiency_of_an_ideal_solar_cell_0.5_μm_thick_by_direct_absorption_percent": 24.5}, "structure": {"cell": {"a": 7.711, "b": 5.466, "c": 5.692, "beta": 89.97}, "sites": [["Ca", "4e", 0.2502, 0.0164, 0.4458], ["Mo", "2a", 0, 0, 0], ["Mo", "2b", 0.5, 0, 0], ["O", "4e", 0.0486, 0.2037, 0.6957], ["O", "4e", 0.2503, 0.5951, 0.5308], ["O", "4e", 0.4482, 0.1933, 0.709]], "relaxed_in": "r²SCAN+U (U = 2.7 eV on Mo)", "starting_structure": "a calculated one from the Alexandria database"}, "ground_state": {"method": "r²SCAN+U", "program": "dft", "energy_above_hull_meV_per_atom": 0, "magnetic_order": "antiferromagnetic"}, "notes_on_the_results": {"notes": ["Every transition is moved up by 0.19 eV, which makes the least direct gap 1.38 eV, as in HSE06. That is also its band gap, to within 0.02 eV.", "The transition across r²SCAN+U's least direct gap, at the zone-boundary point k = (0, 0.5, 0.5), is forbidden or nearly so: its Kane energy 2|p|²/m is under 0.01 eV. The first transition at that point whose mean Kane energy is 1 eV or more lies 2.52 eV higher.", "Some polarisation reaches 1 per μm at 1.60 eV, and at 1.88 eV all of them do, a spread of 0.28 eV. The first polarisation lies at 29° from a and the last at 11° from c, 72° apart.", "Up to 8 eV, the mean ε₂, smoothed, has peaks of 7.8 at 2.1 eV, 3.0 at 3.1 eV, 3.7 at 4.1 eV and 5.0 at 6.2 eV.", "Light of 589 nm lies above the direct gap, so the index there is the real part of a complex one, which we haven't tested and which can change fast with the wavelength. The mean index doesn't rise from 656 nm to 486, where it is 3.33 and 1.95, so it has no Abbe number.", "The mean indices, the absorption, its onsets and the efficiency are from n and k averaged over the three principal polarisations, whose permittivities are the eigenvalues of the complex tensor. The electronic permittivity is the mean of those eigenvalues in the static limit, and so needn't be the mean index squared. At 589 nm the three polarisations have indices of 2.49, 2.56 and 3.08, and coefficients 4πk/λ of 4.4, 3.6 and 83 per μm. The onsets that are given for single polarisations are for linear ones, which needn't be these. Where the polarisations differ much, a real film or powder can be far from their mean, depending on its grains' size and orientation. Strong transitions at lower photon energies push at least one polarisation's ε₁ near or below zero there. Local fields and those transitions' lifetimes would move and weaken that resonance, so the values at this wavelength are only rough.", "Sunlight (AM1.5G) offers 33.7 mA/cm² above the band gap of 1.38 eV, of which a film 500 nm thick on a mirror, with no reflection at its front, absorbs 24.8. With only the radiative loss of a perfect absorber with that gap, a film's efficiency would be 24.5%.", "HSE06 can hold up moments and open a false gap in a compound of a 4d or 5d metal that is really a metal, as many ruthenates and molybdates are.", "The remaining notes are on the crystal's structure and ground state.", "The crystal's structure is within 0.1 Å of space group Pnma."]}, "run_times": {"this_property": ["HSE06 single point with band energies (20 atoms, 36 k-points, bands at 4 k-points, spin-polarised): 79 s on 16 vCPUs (AMD EPYC).", "PBEsol+U single point, 2 runs (20 atoms, 12 k-points, spin-polarised): 7 s each on 4 vCPUs (Intel Xeon).", "PBEsol+U search for the lowest filling of the orbitals (20 atoms, 12 k-points, spin-polarised, light settings): 39 s on 4 vCPUs (Intel Xeon).", "HSE06 single point with band energies (20 atoms, 36 k-points, bands at 4 k-points, spin-polarised): 6.2 min on 16 vCPUs (AMD EPYC).", "r²SCAN+U single point with independent-particle optics, 2 runs (20 atoms, 160 k-points, spin-polarised): 78 s (1 k-point for the optics, 66 empty bands) and 23 min (95 empty bands) on 16 vCPUs (AMD EPYC).", "Together these used 8.5 vCPU-hours."]}}